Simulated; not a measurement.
{"formula": "PuO2(O2)·4H2O", "space_group": "C2/c", "property": "magnetic ground state among collinear orders", "method": {"name": "r²SCAN+rVV10", "program": "dft", "known_error": "On compounds of Ce, Yb and the actinides in our tests, it told rightly whether a magnet has a net moment or is an antiferromagnet in 29 of 41, and gave moments to 30 of 43 that have no magnetic order."}, "notes": ["The moments are spins alone, and a site's is that within a sphere whose radius is about 0.4 of its atom's shortest bond.", "A label such as O1 counts that element's sites, in the structure's order.", "The values with spin–orbit coupling rest on a further run, with no atom moved and the spins started along c. All the others leave it out. A small change in an actinide's spin doesn't show that the coupling matters little.", "A partly filled 5f shell has several states in r²SCAN, and a calculation can end in one that is up to 0.1 eV per atom above the lowest, with another gap and another ranking of the magnetic orders.", "The moments on plutonium are the spins alone, without the orbital moment, which opposes the spin and is usually as large or larger. The real moments on plutonium, and their order, may be quite different, or they may vanish.", "r²SCAN puts the filled 5f levels of plutonium too high and the empty ones too low, so the real gap may be much wider than r²SCAN's, as it was by 1.5 to 2 eV in our tests of three dioxides."], "caution": "Some of these results are doubtful; see the notes after them.", "values": {"magnetic_order": "ferromagnetic", "kind_of_order_is_decided_in_this_method": false, "net_moment_μB_per_formula_unit": 2.0, "magnetisation_T": 0.15, "site_moments_μB": {"Pu": 1.67, "O1": -0.1}, "with_spin_orbit": {"sizes_of_spin_moments_μB": {"Pu": 1.54}, "net_spin_moment_μB_per_formula_unit": 1.87}, "without_it_on_the_same_k_points": {"sizes_of_spin_moments_μB": {"Pu": 1.67}, "net_spin_moment_μB_per_formula_unit": 2.0}, "list_of_orders": [{"order": "spins opposed in none of the Pu–Pu pairs at 4.24 Å, all at 6.41 Å and half at 6.63 Å", "energy_meV_per_magnetic_atom": -0.1}, {"order": "parallel spins", "energy_meV_per_magnetic_atom": 0}, {"order": "spins opposed in none of the Pu–Pu pairs at 4.24 Å, none at 6.41 Å and all at 6.63 Å", "energy_meV_per_magnetic_atom": 0.0}, {"order": "spins opposed in half of the Pu–Pu pairs at 4.24 Å, none at 6.41 Å and half at 6.63 Å", "energy_meV_per_magnetic_atom": 0.2}, {"order": "spins opposed in all of the Pu–Pu pairs at 4.24 Å, all at 6.41 Å and half at 6.63 Å", "energy_meV_per_magnetic_atom": 0.5}]}, "structure": {"cell": {"a": 13.894, "b": 6.413, "c": 8.471, "beta": 123.49}, "sites": [["Pu", "4a", 0, 0, 0], ["O", "8f", 0.0241, 0.2549, 0.0934], ["O", "8f", 0.0617, 0.1209, 0.8063], ["O", "8f", 0.1653, 0.4874, 0.9602], ["O", "8f", 0.2027, 0.0817, 0.6674], ["H", "8f", 0.1082, 0.4099, 0.4401], ["H", "8f", 0.1215, 0.3599, 0.8946], ["H", "8f", 0.2485, 0.4476, 0.3814], ["H", "8f", 0.2483, 0.4449, 0.195]], "relaxed_in": "r²SCAN+rVV10", "starting_structure": "a guess, made by putting other elements into another crystal's structure, and relaxing or resizing it with learned potentials"}, "ground_state": {"method": "r²SCAN+rVV10", "program": "dft", "energy_above_hull_meV_per_atom": 16}, "notes_on_the_results": {"notes": ["By their coarse meshes of k-points, the list's energies can be several meV off.", "The lowest orders that were compared lie within 1 meV per magnetic atom of each other, so in this method the crystal would order only below about 10 K, if at all, unless other pairs of spins couple more strongly.", "The magnetic order is undecided, since the lowest states are too close to rank with confidence. One of them has opposed spins and no net moment, and the values are for another.", "This is the lowest state found from nine collinear starts. The list's distances and energies, per Pu, are from rougher runs with fewer k-points, on the structure relaxed from parallel spins. With the full k-points, and relaxed only where that promised a gain, the best other state lies within 0.1 meV per Pu of it. In the rougher runs, an opposed order at +0.5 meV per Pu has a gap in r²SCAN+rVV10 that is 0.09 eV wider than parallel spins'. The list leaves out further states, from +0.3 up."]}}